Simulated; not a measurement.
{"formula": "Mg4PdGa2", "space_group": "Cmmm", "property": "plasma frequency and Fermi velocity", "method": {"name": "r²SCAN", "program": "The DFT code and BoltzTraP2 26.3.1", "known_error": "In our tests on 28 metals, its plasma frequencies missed the measured ones by 13% in the median and were mostly too high, most of all in the magnets Fe and FeSn, at 1.7 and 2.6 times the measured."}, "notes": ["BoltzTraP2 interpolated the bands from 678 irreducible k-points. The sums over the Fermi surface are at 300 K, without spin–orbit coupling. The plasma frequency is Drude's, unscreened. All electrons are taken to have one mean free path λ, which isn't calculated. Correlations that make electrons heavier are left out."], "values": {"plasma_frequency_eV": 5.84, "rms_fermi_velocity_1e5_m_per_s": 9.76, "resistivity_times_mean_free_path_1e-16_ohm_m2": 14.8, "lowest_plasma_frequency_eV": 4.85, "highest_plasma_frequency_eV": 7.14, "resistivity_times_mean_free_path_along_best_axis_1e-16_ohm_m2": 10.7, "resistivity_times_mean_free_path_along_worst_axis_1e-16_ohm_m2": 18.5}, "structure": {"cell": {"a": 7.211, "b": 8.458, "c": 4.31}, "sites": [["Mg", "4e", 0.25, 0.25, 0], ["Mg", "4h", 0.2897, 0, 0.5], ["Pd", "2a", 0, 0, 0], ["Ga", "4j", 0, 0.2112, 0.5]], "relaxed_in": "r²SCAN", "starting_structure": "a calculated one from the Alexandria database"}, "ground_state": {"method": "r²SCAN", "program": "dft", "energy_above_hull_meV_per_atom": 39, "magnetic_order": "none"}, "notes_on_the_results": {"notes": ["The plasma frequency is 7.14 eV along a, 5.28 along c and 4.85 along b, with a root mean square of 5.84. On their own k-mesh, these sums have 0.26 states per eV and atom at the Fermi level.", "The resistivity times λ is 10.7 × 10⁻¹⁶ Ω m² along a, 17.8 along c and 18.5 along b, with a harmonic mean of 14.8."]}, "run_times": {"this_property": ["r²SCAN single point with band energies (7 atoms, 336 k-points, bands at 112 k-points): 16 s on 4 vCPUs (AMD EPYC).", "r²SCAN single point with band energies, 4 runs (7 atoms, 336 k-points): from 9 s (bands at 258 k-points) to 14 s (bands at 320 k-points) on 16 vCPUs (AMD EPYC), summing to 43 s.", "BoltzTraP2, band interpolation and Boltzmann transport, 3 runs (7 atoms, 5 bands): from 10 s (112 irreducible k-points) to 10 s (678 irreducible k-points) on 4 vCPUs (Intel Xeon), summing to 30 s.", "Together these used 15 vCPU-minutes."]}}